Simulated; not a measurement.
{"formula": "Pb4Zr3TiO12", "space_group": "I4mm", "property": "surface energy and band edges", "of": {"face": "(1 0 1)", "terminations": ["3 O, with 2 Pb at 1.07 Å beneath it as cut", "O, with 2 O at 1.51 Å beneath it as cut"]}, "method": {"name": "r²SCAN on a slab", "program": "dft"}, "notes": ["The cut isn't flat, but goes round some atoms.", "The cut breaks 12.5 Pb–O (2.48 to 2.80 Å), 4.2 Ti–O (2.00 to 2.45 Å) and 4.2 Zr–O (2.07 to 2.31 Å) bonds per nm², besides 4.2 Pb–O (2.92 Å) contacts, for the two new faces together.", "The slab's two sides differ, so its energy and stress are their means, and any pair of numbers is in the order of the terminations.", "The slab is bare and stoichiometric. A learned potential (PET-OMat) chose its cut.", "The values leave out spin–orbit coupling.", "The remaining notes are on the crystal's structure and ground state.", "The gap in r²SCAN is typically 20 to 30% too narrow, by our tests.", "With spin–orbit coupling a gap in r²SCAN is usually too narrow, so it needn't be nearer the real one than the gap without."], "caution": "Some of these results are doubtful; see the notes after them.", "structure": {"cell": {"a": 8.148, "c": 8.56}, "sites": [["Pb", "8c", 0.2385, 0.2385, 0], ["Zr", "2a", 0, 0, 0.2901], ["Zr", "4b", 0, 0.5, 0.2836], ["Ti", "2a", 0, 0, 0.774], ["O", "2a", 0, 0, 0.0598], ["O", "2a", 0, 0, 0.57], ["O", "4b", 0, 0.5, 0.0535], ["O", "8d", 0.2405, 0, 0.8204], ["O", "8d", 0.2511, 0, 0.3276]], "relaxed_in": "r²SCAN", "starting_structure": "an ordered model of a disordered alloy, made by putting other elements into a structure from the Materials Project or the Crystallography Open Database and relaxing it with the learned potential PET-OMat", "slab": {"atoms": 120, "thickness_A": 17.7, "surface_cell": {"a": 8.15, "b": 11.82, "gamma": 90.0}}}, "values": {"mean_surface_energy_J_per_m2": null, "ionisation_energy_eV": null, "electron_affinity_eV": null}, "ground_state": {"method": "r²SCAN", "program": "dft", "energy_above_hull_meV_per_atom": 40, "magnetic_order": "none"}, "notes_on_the_results": {"notes": ["As cut, the slab has an electric field inside, from a polar cut or from charge that passes between its sides, and it wasn't relaxed. Another termination of this face needn't have one. Such a field tilts a slab's levels, and makes its energy depend on its thickness. So its figures are unreliable, and none is given as a value.", "The remaining notes are on the crystal's structure and ground state.", "Another structure of this formula, one from the Materials Project in space group Pm, lies 9 meV per atom below the crystal."], "on_the_method": {"known_error": "None applies, since it gives no value."}}, "run_times": {"this_property": ["The learned potential PET-OMat, first guess at the structure, which DFT may not use (20 atoms): 18 s on 4 vCPUs (Intel Xeon).", "The learned potential PET-OMat, screening and relaxations of candidate slabs, 5 runs (at most 128 atoms): from 3.0 min (1 face) to 14 min (12 faces) on 16 vCPUs, summing to 30 min.", "r²SCAN single point, 20 runs: from 14 s (60 atoms, 4 k-points, cell with vacuum) to 8.3 min (120 atoms, 28 k-points, cell with vacuum) on 16 vCPUs, summing to 48 min.", "r²SCAN single point, 6 runs: from 19 s (20 atoms, 54 k-points) to 56 s (40 atoms, 30 k-points) on 4 vCPUs (AMD EPYC), summing to 3.5 min.", "r²SCAN relaxation in a fixed cell, 6 runs (4 k-points, cell with vacuum): from 33 s (60 atoms, 7 steps) to 3.5 min (140 atoms, 10 steps) on 16 vCPUs (AMD EPYC), summing to 11 min.", "r²SCAN single point with band energies, 3 runs (cell with vacuum): from 2.5 min (100 atoms, 9 k-points, bands at 16 k-points) to 4.7 min (140 atoms, 6 k-points, bands at 17 k-points) on 16 vCPUs (AMD EPYC), summing to 9.9 min.", "r²SCAN single point with band energies, 2 runs (20 atoms, bands at 1 k-point): 13 s (3×3×3 k-mesh) and 16 s (32 k-points) on 4 vCPUs (AMD EPYC).", "HSE06 single point with band energies (20 atoms, 32 k-points, bands at 1 k-point): 26 s on 16 vCPUs (AMD EPYC).", "HSE06 single point, 2 runs (60 atoms, 4 k-points, cell with vacuum): 21 to 28 min each on 16 vCPUs (AMD EPYC).", "Together these used 40 vCPU-hours.", "These runs were for 7 cuts of its faces together."]}}